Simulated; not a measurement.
{"formula": "CuGeAsS", "space_group": "R3m", "property": "point defect", "of": {"defect": "Ge vacancy"}, "method": {"name": "HSE06 supercell at one k-point, with the atoms held where r²SCAN left them after a search in PBEsol, and corrected for its size", "program": "VASP 6.6.1, with our DFT code for the band gap and the permittivities, and pydefect 0.10.1 for the correction", "known_error": "This sort of defect wasn't checked systematically, but donors' levels deeper than 0.1 eV were 0.3 eV from measured ones on average, and anion vacancies' 0.5 eV; those tests had no host whose gap r²SCAN closes."}, "notes": ["Charges from +2 to −4 were calculated, in a supercell of 48 atoms whose images lie 10.2 Å apart. There, at one mean-value k-point, away from Γ, VASP relaxed 28 defect structures with PBEsol, and then, with r²SCAN, the best at each charge that the defect held. A relaxation stops, often at its first step in the second functional, once it is predicted to gain under 4 meV more in the first or 8 meV in the second, and that gain is counted. One that runs out of steps may have up to 50 meV left. The size correction (after Kumagai and Oba) uses a static permittivity of 11.7 to 11.8 by axis, from our DFT code's perturbation theory with r²SCAN. That functional gives this crystal next to no gap, so the permittivity is a rough one, from a coarse k-mesh that avoids the points of high symmetry, and with the response to a field in HSE06.", "VASP then ran HSE06 on one of the defect's structures and on the perfect cell, with the atoms held. Those are the states that were stable in r²SCAN or might become so, and the hybrid hasn't tested any other charge. The valence-band top is the perfect cell's highest level, moved by r²SCAN's step from its k-point to the true top, and the gap of 0.4 eV is HSE06's by our DFT code.", "At a charge of −2 or above, the vacancy's holes can bond the anions around it in many ways. So further starting structures brought those anions together, or moved one towards the empty site. The most promising new structures, if any, were also relaxed in r²SCAN, and count where it finds them clearly lower. A still lower one isn't ruled out.", "The remaining notes are on the crystal's structure and ground state.", "r²SCAN puts Cu's and Ag's filled d levels too high, so such a compound's gap is typically 0.6 to 1.1 eV too narrow, and can close."], "caution": "Some of these results are doubtful; see the notes after them.", "structure": {"cell": {"a": 3.843, "c": 18.811}, "sites": [["Cu", "3a", 0, 0, 0], ["Ge", "3a", 0, 0, 0.4823], ["As", "3a", 0, 0, 0.8728], ["S", "3a", 0, 0, 0.3642]], "relaxed_in": "r²SCAN", "starting_structure": "a calculated one from the Alexandria database"}, "values": {"host_band_gap_eV": 0.39, "stable_charges": null, "transition_levels": [{"charges": "0/-1", "above_valence_band_eV": null, "below_conduction_band_eV": null}, {"charges": "-1/-2", "above_valence_band_eV": null, "below_conduction_band_eV": null}]}, "ground_state": {"method": "r²SCAN", "program": "our DFT code", "energy_above_hull_meV_per_atom": 0, "magnetic_order": "none"}, "notes_on_the_results": {"notes": ["As the Fermi level rises through the gap, the defect's charge seems to go from 0 to −1, then −2. (0/−1) isn't settled: at a charge of 0, a further hole may well be held like the one before it, but this method can't show by how much. (−1/−2) isn't settled: at a charge of −1, no state was found that holds its hole, but with a calculated band mass of 0.77 free-electron masses that would be bound too tightly for a hydrogen-like model. It isn't known whether the defect can turn positive.", "Counting from the valence-band top, the study from r²SCAN's energies, in the same gap, has (0/−1) not settled; (−1/−2) not settled. Not all of that study's levels are settled.", "At a charge of −2, one As atom nearby moves 2.2 Å, into the empty site, and then has 1 S at 2.26 Å and 2 As at 2.56 Å.", "At a charge of −2 it has in effect become As on Ge's site beside a vacancy of As. No barrier to that change was calculated, so a plain vacancy may persist, with other levels. With so narrow a gap in r²SCAN the bands are far from parabolic, so the band mass is rough, and so is a shallow level's depth. Only the nearest neighbours are listed, so longer bonds may be left out.", "In r²SCAN the crystal's bands meet or nearly do, so its step to the valence-band top is rough."]}, "run_times": {"this_property": ["Our DFT code, r²SCAN single point, 2 runs (4 atoms): 3 s (108 k-points) and 12 s (2,916 k-points) on 4 vCPUs (AMD EPYC).", "Our DFT code, HSE06 single point with band energies, 3 runs (4 atoms, 196 k-points): from 29 s to 47 s (both of those: bands at 3 k-points) on 16 vCPUs (AMD EPYC), summing to 1.9 min.", "Our DFT code, HSE06 single point (4 atoms, 196 k-points): 29 s on 16 vCPUs (AMD EPYC).", "Our DFT code, r²SCAN single point with band energies (4 atoms, 256 k-points, bands at 4 k-points): 7 s on 4 vCPUs (AMD EPYC).", "Our DFT code, r²SCAN DFPT permittivity and Born charges with their ground state, stopped by an error (4 atoms, 108 k-points): 6 s on 16 vCPUs (AMD EPYC).", "Our DFT code, HSE06 DFPT permittivity and Born charges with their ground state (4 atoms, 108 k-points): 8.4 min on 16 vCPUs (AMD EPYC).", "Our DFT code, r²SCAN DFPT Γ-point phonons with their ground state (4 atoms, 108 k-points): 3.8 min on 4 vCPUs (AMD EPYC).", "pydefect, finite-size charge corrections, 24 runs: 1 to 3 s each on 4 vCPUs, summing to 50 s.", "Its runs, timed or not, include those on the perfect crystal, and the semilocal search for the defect's structures."]}}